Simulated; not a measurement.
{"formula": "Ac3ZnFe2O9", "space_group": "P-3m1", "property": "magnetocrystalline anisotropy and orbital moments", "method": {"name": "r²SCAN with spin–orbit coupling, by second variation with a local stand-in for r²SCAN's exchange–correlation kernel in the spins' response", "program": "dft", "known_error": "On 20 ferromagnetic metals in our tests, given their measured structures and orders, it had the measured easy direction for 15 and the anisotropy constant within a factor of two for 10, but another order can reverse its sign."}, "notes": ["The finest k-mesh has 2,304 points, with 110 empty bands and a smearing of 0.1 eV.", "An element's sites are numbered as they come in the structure.", "The remaining notes are on the crystal's structure and ground state.", "r²SCAN+U can choose the wrong magnetic order, or give one to a crystal that really has none."], "caution": "The crystal's structure or ground state is in some doubt; see the notes after the results.", "structure": {"cell": {"a": 5.613, "c": 6.88}, "sites": [["Zn", "1a", 0, 0, 0], ["Fe", "2d", "1/3", "2/3", 0.3315], ["Ac", "1b", 0, 0, 0.5], ["Ac", "2d", "1/3", "2/3", 0.8377], ["O", "3f", 0.5, 0, 0.5], ["O", "6i", 0.1698, 0.8302, 0.1714]], "relaxed_in": "r²SCAN+U (U = 2.5 eV on Fe)", "starting_structure": "a calculated one from the Alexandria database"}, "values": {"anisotropy_constant_MJ_per_m3": null}, "ground_state": {"method": "r²SCAN+U", "program": "dft", "energy_above_hull_meV_per_atom": 12, "magnetic_order": "ferromagnetic"}, "notes_on_the_results": {"notes": ["None of the figures below is given as a value, since it is an oxide or a halide that comes out as a metal, which is often false and then spoils the anisotropy.", "Spin–orbit coupling is added to the collinear state by second variation. In r²SCAN the spin moments within atomic spheres are Fe 3.58, O1 0.13, O2 0.12 μB. This calculation leaves out the U, so its moments and gap differ from the ground state's. The net spin moment gives μ₀M = 0.56 T.", "The spins come out lying in the plane at right angles to c. Along c they cost 0.0012 meV per magnetic atom more, so K = −0.0021 MJ/m³, to within about 0.0016 from the k-points and their smearing.", "Orbital moments within atomic spheres, in second variation, with the spins along c and then along a, and positive where parallel to the atom's spin: Fe 0.015 and 0.015 μB.", "The remaining notes are on the crystal's structure and ground state.", "The Fe ions lie on a symmetry axis and, by a rough count from the net moment, may have their d level partly filled, and no run started from a Jahn–Teller distortion that alternates from ion to ion. So r²SCAN+U could have missed a gap that needs such a distortion, or an order of the orbitals or charges.", "The ground state's Fermi level lies about 0.7 eV below a gap of about 0.7 eV, with 1 hole between them for every 15 atoms.", "The crystal comes out as a metal with its U, which suits insulators: a U favours moments, and an order of charges or orbitals that would open a gap can be missed."]}, "run_times": {"this_property": ["r²SCAN single point with force-theorem magnetic anisotropy, 2 runs (15 atoms, 288 k-points, spin-polarised): 82 s and 3.3 min (2,304-point k-mesh for the non-self-consistent bands) on 16 vCPUs (Intel Xeon).", "pymatgen, Ewald sums of magnetic dipoles: 1 s on 4 vCPUs (AMD EPYC).", "Together these used 75 vCPU-minutes."]}}